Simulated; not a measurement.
{"formula": "Ta6RhIr5", "space_group": "Immm", "property": "plasma frequency and Fermi velocity", "method": {"name": "r²SCAN", "program": "The DFT code and BoltzTraP2 26.3.1", "known_error": "In our tests on 28 metals, its plasma frequencies missed the measured ones by 13% in the median and were mostly too high, most of all in the magnets Fe and FeSn, at 1.7 and 2.6 times the measured."}, "notes": ["BoltzTraP2 interpolated the bands from 3312 irreducible k-points. The sums over the Fermi surface are at 300 K, without spin–orbit coupling. The plasma frequency is Drude's, unscreened. All electrons are taken to have one mean free path λ, which isn't calculated. Correlations that make electrons heavier are left out."], "values": {"plasma_frequency_eV": 6.55, "rms_fermi_velocity_1e5_m_per_s": 6.19, "resistivity_times_mean_free_path_1e-16_ohm_m2": 7.64, "lowest_plasma_frequency_eV": 5.78, "highest_plasma_frequency_eV": 7.04, "resistivity_times_mean_free_path_along_best_axis_1e-16_ohm_m2": 6.62, "resistivity_times_mean_free_path_along_worst_axis_1e-16_ohm_m2": 9.57}, "structure": {"cell": {"a": 4.056, "b": 7.679, "c": 12.169}, "sites": [["Ta", "4g", 0, 0.2497, 0], ["Ta", "8l", 0, 0.2501, 0.3332], ["Rh", "2b", 0, 0.5, 0.5], ["Ir", "2c", 0.5, 0.5, 0], ["Ir", "4i", 0, 0, 0.1657], ["Ir", "4j", 0.5, 0, 0.3332]], "relaxed_in": "r²SCAN", "starting_structure": "a calculated one from the Alexandria database"}, "ground_state": {"method": "r²SCAN", "program": "dft", "energy_above_hull_meV_per_atom": 12, "magnetic_order": "none"}, "notes_on_the_results": {"notes": ["The plasma frequency is 7.04 eV along a, 6.77 along c and 5.78 along b, with a root mean square of 6.55. On their own k-mesh, these sums have 0.68 states per eV and atom at the Fermi level.", "The resistivity times λ is 6.62 × 10⁻¹⁶ Ω m² along a, 7.28 along c and 9.57 along b, with a harmonic mean of 7.64."]}, "run_times": {"this_property": ["r²SCAN single point with band energies, 13 runs (12 atoms, 288 k-points): from 11 s (bands at 76 k-points) to 56 s (bands at 828 k-points) on 16 vCPUs (AMD EPYC), summing to 7.1 min.", "BoltzTraP2, band interpolation and Boltzmann transport, 4 runs (12 atoms): from 8 s (11 bands, 76 irreducible k-points) to 18 s (12 bands, 1,272 irreducible k-points) on 4 vCPUs (AMD EPYC), summing to 50 s.", "BoltzTraP2, band interpolation and Boltzmann transport (12 atoms, 12 bands, 3,312 irreducible k-points): 40 s on 32 vCPUs (AMD EPYC).", "Together these used 2.3 vCPU-hours."]}}